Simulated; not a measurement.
{"formula": "Be2SnGeAs4", "space_group": "I-4", "property": "point defect", "of": {"defect": "interstitial H"}, "method": {"name": "r²SCAN supercell at one k-point, searched from several starting structures in PBEsol, corrected for its size, and set against HSE06's band edges", "program": "VASP 6.6.1, with our DFT code for the band edges and the permittivity, and pydefect 0.10.1 for the correction", "known_error": "Hydrogen's levels were 0.07 eV from measured ones on average in eight semiconductors; formation energies were 0.5 eV off for Schottky and Frenkel pairs, nearly all in halides, and a like calculation of neutral oxygen vacancies was 0.8 eV off."}, "notes": ["Charges from +1 to −1 were calculated, in a supercell of 48 atoms whose images lie 10.3 Å apart. There, at one mean-value k-point, away from Γ, VASP relaxed ten defect structures with PBEsol, and then, with r²SCAN, the best at each charge that the defect held. A relaxation stops, often at its first step in the second functional, once it is predicted to gain under 4 meV more in the first or 8 meV in the second, and that gain is counted. One that runs out of steps may have up to 50 meV left. The size correction (after Kumagai and Oba) uses a static permittivity of 12.8 to 12.9 by axis.", "H₂ is taken as no richer than at 1000 K and 1 bar, and all else is at 0 K.", "Only its likeliest places were calculated, so a lower one may have been missed. Only the nearest neighbours are listed, so longer bonds may be left out.", "The remaining notes are on the crystal's structure and ground state.", "With spin–orbit coupling a gap in r²SCAN is usually too narrow, so it needn't be nearer the real one than the gap without."], "values": {"host_band_gap_eV": 1.3, "stable_charges": [1, -1], "transition_levels": [{"charges": "+1/-1", "above_valence_band_eV": 0.84, "below_conduction_band_eV": 0.46}], "formation_energy_with_fermi_level_at_valence_band_top_eV": {"+1": 1.35, "0": 2.61, "-1": 3.04}, "formation_energy_with_fermi_level_in_mid_gap_eV": 2.01, "growth_for_these_energies": {"favours_the_defect": "most", "chemical_potentials_from_elements_at_0_K_eV": {"H": -0.71}, "in_equilibrium_with": ["H₂ gas at 1000 K and 1 bar"]}, "capture_of_a_carrier": {"charge_before": 0, "captures": "electron", "zero_phonon_line_eV": 0.88, "relaxation_energy_eV": 0.29, "mean_phonon_energy_meV": 84, "huang_rhys_factor": null, "classical_barrier_to_nonradiative_capture_eV": 0.29, "emission_peak_if_radiative_eV": 0.58, "emission_width_at_300_K_eV": 0.38}}, "structure": {"cell": {"a": 5.509, "c": 11.079}, "sites": [["Be", "2a", 0, 0, 0], ["Be", "2c", 0, 0.5, 0.25], ["Sn", "2b", 0, 0, 0.5], ["Ge", "2d", 0, 0.5, 0.75], ["As", "8g", 0.21, 0.2363, 0.1298]], "relaxed_in": "r²SCAN", "starting_structure": "a calculated one from the Open Quantum Materials Database"}, "ground_state": {"method": "r²SCAN", "program": "our DFT code", "energy_above_hull_meV_per_atom": 11, "magnetic_order": "none"}, "notes_on_the_results": {"notes": ["Aligned by the mean electrostatic potential, HSE06's valence-band top lies 0.19 eV below r²SCAN's, and its conduction-band bottom 0.17 eV above r²SCAN's, whose gap is 0.94 eV with the supercell's settings. These values leave out spin–orbit coupling, which narrows the ground state's gap by 0.10 eV. Unless it is said below, a deep level stays put while those edges move, so its depth changes by that edge's shift.", "The level (+1/−1) takes more than one electron at once (negative U), and there the charge 0 lies 0.41 eV higher.", "At a charge of +1, it has 1 As at 1.55 Å and 1 Be at 1.67 Å. At a charge of −1, it has 1 As at 1.59 Å.", "At a charge of 0 the defect can capture an electron from the conduction-band bottom, which frees 0.88 eV. The atoms then move, by 3.2 amu^½ Å in mass-weighted distance, and give 0.29 eV to phonons, so the emission peaks at 0.58 eV. Of that relaxation, 0.04 eV is the correction for the cell's size, mostly for the ions' polarisation beyond it. The motion and its forces are only those within the cell. By the forces that set off that motion, the phonons' mean energy is 84 meV, and so the Huang–Rhys factor is 3.5. That makes the band 0.37 eV wide at half its height in the cold, and 0.38 eV at 300 K. The two states' parabolas cross 0.29 eV up, which is the classical barrier to capture without light. Any error in HSE06's gap passes into these energies. This capture is at the level (0/−1), 0.43 eV above the valence-band top and 0.88 eV below the conduction-band bottom. That isn't among the levels above, since the state at a charge of 0 misses being stable by 0.41 eV where it comes nearest. In that state, with one unpaired electron and 52% of the atoms' spin on one Ge and one H, it has 1 As at 1.55 Å. Stiff modes rule the phonons' mean energy, and far softer ones the atoms' motion, so that Huang–Rhys factor can't be trusted. In our tests in GaN, this method's emission peaks were 0.15 to 0.9 eV too low.", "The remaining notes are on the crystal's structure and ground state.", "At its size, the gap in r²SCAN is typically 20 to 40% too narrow, by our tests, and can be under half the real one."]}, "run_times": {"this_property": ["Our DFT code, r²SCAN single point (8 atoms, 4×4×4 k-mesh): 7 s on 4 vCPUs (AMD EPYC).", "Our DFT code, HSE06 single point with band energies (8 atoms, 5×5×5 k-mesh, bands at 2 k-points): 60 s on 16 vCPUs (AMD EPYC).", "Our DFT code, r²SCAN single point with band energies (8 atoms, 128 k-points, bands at 4 k-points): 23 s on 4 vCPUs (Intel Xeon).", "Our DFT code, r²SCAN DFPT Γ-point phonons, permittivity and Born charges with their ground state (8 atoms, 128 k-points, 432-point k-mesh for the density and further k-points of its own for the field's response): 59 s on 16 vCPUs (AMD EPYC).", "pydefect, finite-size charge corrections, 12 runs: 2 to 3 s each on 4 vCPUs (AMD EPYC), summing to 29 s.", "Its runs, timed or not, include those on the perfect crystal, and any on an element, but not those behind its hull of competing phases."]}}